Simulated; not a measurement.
{"formula": "Pd3Pt2Zn3", "space_group": "Immm", "property": "relaxed structure and formation energy", "method": {"name": "r²SCAN", "program": "our DFT code", "known_error": "On alloys and other crystals with few anions or none in our tests, it missed measured formation enthalpies by 0.05 eV per atom and volumes by 1.5% on average. Its competing phases and elements may have used any of our builds. Put on one zero, their energies agreed within 0.13 meV per atom in nine of ten, but about one magnetic run in fifty ended in another state."}, "notes": ["A learned potential took the relaxation's first steps, and DFT finished it. No distortion of lower symmetry was looked for, except any that an order of spins or orbitals brings, so the crystal may be unstable against one.", "The values with spin–orbit coupling rest on a further run, with no atom moved. All the others leave it out. In our tests on six compounds, our DFT code and VASP differed by 0.01 eV per atom on average in the coupling's effect on the formation energy.", "The hull is built from a list of measured and predicted phases of these elements, in the same method. Most of those were relaxed by a learned potential and then loosely by DFT, which in a few left the potential's cell as it was.", "In our tests the cohesive energies of 22 transition metals missed by 0.4 eV per atom on average, and a compound carries its elements' errors in proportion.", "The states at the Fermi level are averaged over about 0.1 eV.", "A label such as Pd1 counts that element's sites, in the structure's order.", "The formation energy is relative to fcc Pd (ferromagnetic in r²SCAN, unlike the real metal; the moments lower that metal by about 10 meV per Pd atom), fcc Pt and hcp Zn.", "Our list of phases has no other structure of this formula, so none was compared."], "structure": {"cell": {"a": 3.593, "b": 4.069, "c": 15.79}, "sites": [["Pd", "2a", 0, 0, 0], ["Pd", "4j", 0.5, 0, 0.3791], ["Pt", "4i", 0, 0, 0.2441], ["Zn", "2c", 0.5, 0.5, 0], ["Zn", "4j", 0.5, 0, 0.1266]], "relaxed_in": "r²SCAN", "before_relaxation": {"source": "a calculated one from the Alexandria database", "space_group": "Immm", "cell": {"a": 3.629, "b": 4.098, "c": 16.018}, "sites": [["Pd", "2a", 0, 0, 0], ["Pd", "4j", 0.5, 0, 0.3787], ["Pt", "4i", 0, 0, 0.2447], ["Zn", "2c", 0.5, 0.5, 0], ["Zn", "4j", 0.5, 0, 0.127]]}}, "values": {"formation_energy_eV_per_atom": -0.457, "energy_above_hull_meV_per_atom": 57, "cohesive_energy_eV_per_atom": 3.97, "band_gap_eV": 0.0, "states_at_fermi_level_per_eV_per_atom": 0.35, "unenhanced_sommerfeld_coefficient_mJ_per_K2_per_mol_of_atoms": 0.83, "density_g_per_cm3": 13.03, "volume_Å3_per_atom": 14.43, "magnetic_order": "none", "formation_energy_with_spin_orbit_eV_per_atom": -0.447, "band_gap_with_spin_orbit_eV": 0.0, "states_at_fermi_level_with_spin_orbit_per_eV_per_atom": 0.36, "dimensions_of_bonding": 3, "is_polar": false, "nearest_neighbours_Å": {"Pt–Zn": 2.58, "Pd–Zn": 2.62}, "neighbours": {"Pd1": "8 Zn (4 at 2.69 and 4 at 2.71 Å) and 4 Pd at 2.79 Å [cuboctahedron]", "Pd2": "6 Zn (2 at 2.62 and 4 at 2.72 Å), 4 Pt (2 at 2.79 and 2 at 2.81 Å) and 2 Pd at 2.79 Å [cuboctahedron]", "Pt": "4 Zn (2 at 2.58 and 2 at 2.88 Å), 4 Pt at 2.72 Å and 4 Pd (2 at 2.79 and 2 at 2.81 Å) [cuboctahedron]", "Zn1": "8 Pd (4 at 2.62 and 4 at 2.71 Å) and 4 Zn at 2.85 Å [cuboctahedron]", "Zn2": "4 Pt (2 at 2.58 and 2 at 2.88 Å), 6 Pd (2 at 2.69 and 4 at 2.72 Å) and 2 Zn at 2.85 Å [cuboctahedron]"}, "lowest_mixture_of_other_formulas": [{"formula": "Pd2Zn", "space_group": "Pnma", "share_of_atoms": 0.5, "formation_energy_eV_per_atom": -0.48, "structure_is_from": "the Materials Project"}, {"formula": "PdPt6Zn5", "space_group": "Immm", "share_of_atoms": 0.5, "formation_energy_eV_per_atom": -0.547, "structure_is_from": "Alexandria"}], "energy_above_that_mixture_meV_per_atom": 57}, "notes_on_the_results": {"notes": ["No lower state came from starting with parallel spins."]}, "run_times": {"relaxation_and_ground_state": ["The learned potential PET-MAD, first guess at the structure, which DFT may not use (8 atoms): 13 s on 4 vCPUs (AMD EPYC).", "Our DFT code, r²SCAN single point, 5 runs (8 atoms): from 9 s (80 k-points, spin-polarised) to 30 s (784 k-points) on 4 vCPUs (AMD EPYC), summing to 92 s.", "Our DFT code, r²SCAN relaxation, 2 runs (8 atoms): 11 s (384 k-points, 6 steps) and 14 s (784 k-points, 5 steps) on 16 vCPUs (AMD EPYC).", "Our DFT code, r²SCAN single point with band energies (8 atoms, 384 k-points, bands at 296 k-points): 13 s on 16 vCPUs (AMD EPYC).", "Our DFT code, r²SCAN single point with density of states (8 atoms, 200 k-points, 1,600-point k-mesh for the density of states): 11 s on 16 vCPUs (AMD EPYC).", "Our DFT code, r²SCAN+SOC single point with density of states (8 atoms, 200 k-points, 1,600-point k-mesh for the density of states): 30 s on 16 vCPUs (AMD EPYC).", "Together these used 28 vCPU-minutes."]}}